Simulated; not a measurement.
{"formula": "CaMg5Rh2", "space_group": "Immm", "property": "optical response and colour of a metal", "method": {"name": "r²SCAN", "program": "dft", "known_error": "In our tests on 21 metals, its reflectance near 633 nm missed the measured one by 4 percentage points in the median, but by 19 to 28 in copper, TiN and AuAl₂, and in an earlier test by 38 in VN."}, "notes": ["The spectrum is that of independent particles, without local fields or spin–orbit coupling. The free electrons' damping isn't calculated, but taken as 0.1 eV. The transitions between bands are smeared by 0.1 eV, and their lifetimes, which would smooth peaks and dips, are left out.", "A reflectance is a flat surface's at normal incidence, and the colour is that of its mirror reflection in daylight. They and ε are means over polarisations. The film is free-standing and has that mean ε, and the sunlight is AM1.5G. The sphere is far smaller than the wavelength, and a value for a range is a mean over photon energy. The dip is the lowest clear local minimum from 390 to 750 nm, and its place is only rough.", "The lowest plasmon is taken as the first energy at which ε₁ rises through zero with an ε₂ under 2, or under 5 if that zero is sharp. The strongest peak of energy loss can lie far higher. Over 8 eV ε₁ often grazes zero, so the plasmon can be many eV wide, and another zero could have counted. Its energy hasn't been tested against measurement."], "values": {"unscreened_plasma_energy_of_free_electrons_eV": 4.54, "least_unscreened_plasma_energy_over_polarisations_eV": 4.35, "polarisation_of_plasmon_and_onset": "none, as they are those of the mean ε", "lowest_plasmon_eV": 9.79, "interband_onset_eV": null, "reflectance_percent": {"450 nm": 53, "550 nm": 63, "633 nm": 68, "650 nm": 68}, "permittivity_at_633_nm": {"ε1": -11, "ε2": 12}, "dip_in_reflectance": {"wavelength_nm": 460, "reflectance_percent": 53}, "interband_ε2": {"0.5 eV": 87, "0.75 eV": 44, "1 eV": 30, "1.25 eV": 26, "1.5 eV": 21, "2 eV": 11, "3 eV": 9.0, "5 eV": 2.5}, "plasmonic_quality_−ε1/ε2_at_633_nm": 0.91, "colour_CIELAB": {"L*": 83, "a*": 2, "b*": 9, "C*": 9}, "sunlight_absorbed_by_an_opaque_piece_percent": 31, "daylight_through_a_10_nm_film_percent": 37, "width_of_hyperbolic_range_eV": 0.0, "absorption_of_a_small_sphere_in_water_um2_per_um3": {"400 to 700 nm": 25, "700 to 1350 nm": 4.5}, "mean_interband_ε2_from_800_to_2500_nm": 37}, "structure": {"cell": {"a": 4.264, "b": 8.088, "c": 9.841}, "sites": [["Ca", "2a", 0, 0, 0], ["Mg", "2d", 0.5, 0, 0.5], ["Mg", "8l", 0, 0.1808, 0.3294], ["Rh", "4j", 0.5, 0, 0.2398]], "relaxed_in": "r²SCAN", "starting_structure": "a calculated one from the Alexandria database"}, "ground_state": {"method": "r²SCAN", "program": "dft", "energy_above_hull_meV_per_atom": 58, "magnetic_order": "none"}, "notes_on_the_results": {"notes": ["The free electrons' plasma energy is 4.54 eV (4.5 along a, 4.3 along b and 4.8 along c). With the transitions between bands, the lowest plasmon lies at 9.79 eV, where the mean ε₁ rises through zero and ε₂, with the free electrons' part, is 1.1.", "The mean ε₂ of the transitions between bands is already over 1 at 0.3 eV, the lowest energy that is looked at, so no onset is given. A clear window, in which it stays under 1 just above the plasmon, is looked for only where the plasmon lies under 5 eV.", "At 633 nm, by axis, ε is −13 + 14i along a, −12 + 10i along b and −7.2 + 11i along c. Depending on the polarisation, it reflects 70% along a, 72% along b and 61% along c, a contrast of 12 points by the unrounded values.", "Between 0.5 and 5 eV, a small sphere of it in water absorbs with its most prominent peak at 4.44 eV, where its cross-section for each volume is 171 μm² per μm³ and ε is −3.1 + 2.5i. The sphere's plasmon needs ε₁ near −3.5 and a small ε₂."]}, "run_times": {"this_property": ["r²SCAN single point with independent-particle optics (8 atoms, 360 k-points, 113 bands, k·p interpolation between the k-points): 97 s on 4 vCPUs (AMD EPYC)."]}}